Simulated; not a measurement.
{"formula": "LaTl3", "space_group": "Pm-3m", "property": "Bader charges", "method": {"name": "r²SCAN, with Bader's analysis of the density", "program": "our DFT code", "known_error": "In our tests on over 100 crystals, our DFT code's and VASP's mean charges of an element differed by 0.01 e in the median, and by about 0.3 e at most, in perchlorates, where our DFT code's match a calculation with all the electrons."}, "notes": ["A Bader charge is not an oxidation state: in a salt it's usually smaller, and in an alloy it also counts how the atoms share the space.", "Our own script averages the atoms' charges, and gives any maximum of the density on a bond between two like atoms of a non-metal or metalloid to those atoms.", "Electrons between the atoms, as in an electride, count as an atom's unless the density has a maximum there.", "The values leave out spin–orbit coupling."], "caution": "The crystal's structure or ground state is in some doubt; see the notes after the results.", "values": {"mean_charges_e": {"La": 1.36, "Tl": -0.45}, "mean_basin_volumes_Å3": {"La": 24.4, "Tl": 30.2}}, "structure": {"cell": {"a": 4.863}, "sites": [["La", "1a", 0, 0, 0], ["Tl", "3c", 0, 0.5, 0.5]], "relaxed_in": "r²SCAN", "starting_structure": "a calculated one from the Materials Project"}, "ground_state": {"method": "r²SCAN", "program": "our DFT code", "energy_above_hull_meV_per_atom": 0, "magnetic_order": "none"}, "notes_on_the_results": {"notes": ["The remaining notes are on the crystal's structure and ground state.", "Learned potentials relaxed some other structures of this formula and put them higher, and DFT didn't calculate them, so one may still be lower.", "Spin–orbit coupling takes the ground state's density of states at the Fermi level from 0.54 to 0.67 per eV per atom."]}, "run_times": {"this_property": ["Our DFT code, r²SCAN single point with Bader charges (4 atoms, 2,048 k-points): 6 s on 4 vCPUs (AMD EPYC)."]}}